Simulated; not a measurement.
{"formula": "BAsO3", "space_group": "P2_1/c", "property": "refractive index and optical absorption", "method": {"name": "r²SCAN+rVV10 by independent particles, moved to HSE06's gap, without excitons, local fields, phonons or spin–orbit coupling", "program": "dft", "known_error": "In our tests on 54 crystals with direct gaps over 1.2 eV, it missed the refractive index measured below the gap by 3% on average, while Abbe numbers were about a quarter too high, and absorption near the edge was often only half the measured."}, "notes": ["Local fields would lower the index and the absorption most for light polarised perpendicular to its layers. In our tests on four layered semiconductors, that index less the one within the layers was 0.2 to 0.6 too high, so a large birefringence may be half the real one, and a small one many times too small or of the wrong sign.", "Coordinates of k are in the reciprocal axes of the conventional cell.", "The remaining notes are on the crystal's structure and ground state.", "The gap in r²SCAN+rVV10 is typically 20 to 30% too narrow, by our tests."], "structure": {"cell": {"a": 6.453, "b": 4.891, "c": 8.257, "beta": 106.56}, "sites": [["B", "4e", 0.2085, 0.2431, 0.1276], ["As", "4e", 0.234, 0.6528, 0.3826], ["O", "4e", 0.0536, 0.0861, 0.1684], ["O", "4e", 0.2723, 0.4954, 0.1972], ["O", "4e", 0.31, 0.151, 0.0133]], "relaxed_in": "r²SCAN+rVV10", "starting_structure": "a calculated one from the Open Quantum Materials Database"}, "values": {"refractive_index_at_long_wavelengths": 1.79, "electronic_permittivity": 3.22, "refractive_index_at_589_nm": 1.82, "refractive_index_at_589_nm_by_polarisation": {"along b": 1.79, "at 44° from c": 1.8, "at 28° from a": 1.88}, "birefringence_at_long_wavelengths": 0.085, "birefringence_at_589_nm": 0.092, "abbe_number": 41, "onset_of_direct_absorption_at_1_per_μm_eV": 6.16, "onset_above_band_gap_eV": 0.59, "onset_of_direct_absorption_at_10_per_μm_eV": 6.34, "direct_absorption_at_589_nm_per_μm": 0, "efficiency_of_an_ideal_solar_cell_0.5_μm_thick_by_direct_absorption_percent": 0.0}, "ground_state": {"method": "r²SCAN+rVV10", "program": "dft", "energy_above_hull_meV_per_atom": 44, "magnetic_order": "none"}, "notes_on_the_results": {"notes": ["Every transition is moved up by 0.96 eV, which makes the least direct gap 5.62 eV, as in HSE06. The band gap in HSE06 is 5.57 eV, and without phonons nothing is absorbed between the two.", "The transition across r²SCAN+rVV10's least direct gap, at the zone-boundary point k = (0.5, 0, 0), is forbidden or nearly so: its Kane energy 2|p|²/m is under 0.01 eV. The first transition at that point whose mean Kane energy is 1 eV or more lies 1.18 eV higher.", "Direct absorption that is under 1 per μm, but can still matter in a thick piece, begins at the least direct gap of 5.62 eV.", "Some polarisation reaches 1 per μm at 5.98 eV, and at 6.21 eV all of them do, a spread of 0.24 eV. The first polarisation lies at 28° from a and the last at 51° from a, 79° apart.", "Up to 13 eV, the mean ε₂, smoothed, has peaks of 4.1 at 7.1 eV and 3.9 at 8.8 eV.", "The onsets share the error of HSE06's gap. In our tests on crystals other than halides to which it gave 4 to 6 eV, HSE06 missed 14 measured band gaps by 0.4 eV on average, nearly always too narrow, and 28 edges of absorption by as much, either way."]}, "run_times": {"this_property": ["HSE06 single point with band energies (20 atoms, 24 k-points, bands at 5 k-points): 21 s on 16 vCPUs (AMD EPYC).", "r²SCAN+rVV10 single point with independent-particle optics (20 atoms, 72 k-points, 56 empty bands): 5.8 min on 4 vCPUs (AMD EPYC).", "r²SCAN+rVV10 single point with independent-particle optics (20 atoms, 72 k-points, 1 k-point for the optics, 37 empty bands): 13 s on 16 vCPUs (AMD EPYC).", "Together these used 32 vCPU-minutes."]}}